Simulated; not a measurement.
{"formula": "TlVO(SO4)2", "space_group": "P2_12_12_1", "property": "band gap under pressure", "method": {"name": "r²SCAN, from cells of slightly less and more volume with the shape and atoms relaxed, at 0 K", "program": "dft", "known_error": "In our tests of r²SCAN on nine mostly stiff crystals without moments, the gap's dE/d ln V was on average 1.0 eV from the measured one and its dE/dP 7 meV per GPa, though a soft crystal's error per GPa can be many times that."}, "notes": ["The slopes leave out spin–orbit coupling, which can change them.", "The remaining notes are on the crystal's structure and ground state.", "The gap in r²SCAN is typically 20 to 30% too narrow, by our tests."], "values": {"gap_slope_with_pressure_meV_per_GPa": -116, "gap_slope_with_log_volume_eV": 3.12, "least_direct_gap_slope_with_log_volume_eV": 1.78, "hydrostatic_bulk_modulus_GPa": 27.0}, "structure": {"cell": {"a": 4.945, "b": 8.846, "c": 16.95}, "sites": [["Tl", "4a", 0.2254, 0.0865, 0.4446], ["V", "4a", 0.2471, 0.1692, 0.1918], ["S", "4a", 0.2436, 0.3755, 0.9255], ["S", "4a", 0.2467, 0.7706, 0.1991], ["O", "4a", 0.0214, 0.1928, 0.2855], ["O", "4a", 0.026, 0.9156, 0.6116], ["O", "4a", 0.0463, 0.3327, 0.7383], ["O", "4a", 0.0533, 0.5866, 0.3601], ["O", "4a", 0.2079, 0.2327, 0.6151], ["O", "4a", 0.2138, 0.5176, 0.4889], ["O", "4a", 0.2437, 0.336, 0.163], ["O", "4a", 0.2409, 0.7821, 0.445], ["O", "4a", 0.2459, 0.0828, 0.7371]], "relaxed_in": "r²SCAN", "starting_structure": "a calculated one from the Materials Cloud three-dimensional crystals database, as copied in the data set Massive Atomic Diversity"}, "ground_state": {"method": "r²SCAN", "program": "dft", "energy_above_hull_meV_per_atom": 0, "band_gap_eV": 1.77, "band_gap_with_spin_orbit_eV": 1.76, "magnetic_order": "none"}, "notes_on_the_results": {"notes": ["With 2% less and more volume (steps of 0.02 in ln V), and the shape and atoms relaxed, the pressure changes by +0.60 and −0.48 GPa, which is a bulk modulus of 27.0 GPa. Each 1% of volume changes a by 0.02%, b by 0.37% and c by 0.61%.", "The r²SCAN gap changes by −66 meV when squeezed and by +59 meV when stretched, so dE/d ln V is 3.12 eV and dE/dP is −115.6 meV per GPa.", "The least direct gap changes by −40 meV when squeezed and by +31 meV when stretched, so its dE/d ln V is 1.78 eV and its dE/dP is −65.8 meV per GPa."]}, "run_times": {"this_property": ["r²SCAN relaxation in a fixed cell, 6 runs (52 atoms, 60 k-points): from 69 s (6 steps) to 4.7 min (10 steps) on 16 vCPUs, summing to 16 min.", "r²SCAN single point with band energies, 3 runs (52 atoms, 12 k-points, bands at 25 k-points): 16 to 36 s each on 16 vCPUs, summing to 70 s.", "Together these used 4.7 vCPU-hours."]}}